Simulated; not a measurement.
{"formula": "SiC", "space_group": "P6_3mc", "property": "point defect", "of": {"defect": "interstitial Si"}, "method": {"name": "r²SCAN supercell at one k-point, searched from several starting structures in PBEsol, corrected for its size, and set against HSE06's band edges", "program": "VASP 6.6.1, with our DFT code for the band edges and the permittivity, and pydefect 0.10.1 for the correction", "known_error": "This sort of defect wasn't checked systematically, but donors' levels deeper than 0.1 eV were 0.4 eV from measured ones on average, and anion vacancies' 0.6 eV; formation energies were 0.5 eV off for Schottky and Frenkel pairs, nearly all in halides, and a like calculation of neutral oxygen vacancies was 0.8 eV off."}, "notes": ["Charges from +4 to 0 were calculated, in a supercell of 288 atoms whose images lie 9.2 Å apart. There, at one mean-value k-point, away from Γ, VASP relaxed 22 defect structures with PBEsol, and then, with r²SCAN, the best at each charge that the defect held. A relaxation stops, often at its first step in the second functional, once it is predicted to gain under 4 meV more in the first or 8 meV in the second, and that gain is counted. One that runs out of steps may have up to 50 meV left. The size correction (after Kumagai and Oba) uses a static permittivity of 9.8 to 10.3 by axis.", "Each charge's spin was chosen at a k-point that splits degenerate levels, and in PBEsol unless another came close there, so a higher one may be the true one. Only its likeliest places were calculated, so a lower one may have been missed. Only the nearest neighbours are listed, so longer bonds may be left out.", "The remaining notes are on the crystal's structure and ground state.", "The gap in r²SCAN is typically 20 to 30% too narrow, by our tests."], "caution": "Some of these results are doubtful; see the notes after them.", "structure": {"cell": {"a": 3.078, "c": 40.289}, "sites": [["Si", "2a", 0, 0, 0], ["Si", "2a", 0, 0, 0.125], ["Si", "2a", 0, 0, 0.2501], ["Si", "2b", "1/3", "2/3", 0.0625], ["Si", "2b", "1/3", "2/3", 0.3125], ["Si", "2b", "1/3", "2/3", 0.4376], ["Si", "2b", "1/3", "2/3", 0.6876], ["Si", "2b", "1/3", "2/3", 0.8751], ["C", "2a", 0, 0, 0.0469], ["C", "2a", 0, 0, 0.1719], ["C", "2a", 0, 0, 0.297], ["C", "2b", "1/3", "2/3", 0.1095], ["C", "2b", "1/3", "2/3", 0.3594], ["C", "2b", "1/3", "2/3", 0.4844], ["C", "2b", "1/3", "2/3", 0.7346], ["C", "2b", "1/3", "2/3", 0.9221]], "relaxed_in": "r²SCAN", "starting_structure": "a calculated one from the Materials Project"}, "values": {"stable_charges": null, "transition_levels": null, "formation_energy_with_fermi_level_at_valence_band_top_eV": null, "formation_energy_with_fermi_level_in_mid_gap_eV": null}, "ground_state": {"method": "r²SCAN", "program": "our DFT code", "energy_above_hull_meV_per_atom": 0, "magnetic_order": "none"}, "notes_on_the_results": {"notes": ["The band edges are HSE06's, by our DFT code, 2.9 eV apart. Aligned by the mean electrostatic potential, HSE06's valence-band top lies 0.49 eV below r²SCAN's, and its conduction-band bottom 0.03 eV above r²SCAN's, whose gap is 2.35 eV with the supercell's settings. Unless it is said below, a deep level stays put while those edges move, so its depth changes by that edge's shift.", "The defect's levels aren't settled, since at a charge of +4 and +2 a run didn't finish or didn't settle.", "The study goes on without counting those runs of the defect, so none of the numbers below is settled. That leaves no calculated state at a charge of +4, though one there may be stable. It may lie far lower, so any formation energy below may be far too high, and any charge beyond those that were calculated is a guess. As the Fermi level rises through the gap, the defect's charge goes from +2 to +1, then 0. (+2/+1) lies 2.42 eV above the valence-band top and 0.45 eV below the conduction-band bottom. (+1/0) lies 2.78 eV above the valence-band top and 0.09 eV below the conduction-band bottom. At a charge of 0 the electron has a wide orbital made of the band's own states, so that electron's energy is counted from the conduction-band bottom, and moves with it from r²SCAN to HSE06.", "At a charge of +2, it has 3 C at 1.87 Å. At a charge of +1, with one unpaired electron and 40% of the atoms' spin on six Si and two C, it has 3 C at 1.87 Å. At a charge of 0, it has 3 C at 1.86 Å.", "Formation energy, not settled: 7.86 eV with the Fermi level in mid-gap (4.99 eV at the valence-band top and 10.19 eV at the conduction-band bottom), under the conditions of growth that favour the defect most, with a chemical potential, counted from the element at 0 K, of 0.00 eV for Si, in equilibrium with elemental Si. Under the conditions that favour it least, it costs 0.60 eV more.", "At a charge of +1 the defect can capture a hole from the valence-band top, which frees 2.42 eV. Its luminescence isn't settled, since its levels aren't, so these numbers are only for information. The atoms then move, by 1.0 amu^½ Å in mass-weighted distance, and give 0.13 eV to phonons, so the emission peaks at 2.28 eV. By the forces that set off that motion, the phonons' mean energy is 104 meV, and so the Huang–Rhys factor is 1.3. That makes the band 0.28 eV wide at half its height in the cold, and 0.28 eV at 300 K. The two states' parabolas cross 9.7 eV up, which is the classical barrier to capture without light. Any error in HSE06's gap passes into these energies.", "At a charge of +4 and +2 at least one starting structure didn't settle, or rearranged the whole cell, and is left out. No run was made at a negative charge, since the search stops where PBEsol shows no level of the defect's own for more electrons, so such a state isn't ruled out. Not every starting structure settled in the search for a distortion that traps an electron at a charge of +2, so a lower state at a charge of +1 may have been missed.", "The remaining notes are on the crystal's structure and ground state.", "One structure of this formula that might lie lower, SiC (a second form in space group R3m, with 98 atoms in its primitive cell), went uncalculated, so the energy above the hull may be too low."]}, "run_times": {"this_property": ["Our DFT code, r²SCAN single point (32 atoms, 64 k-points): 8 s on 4 vCPUs (AMD EPYC).", "Our DFT code, HSE06 single point (32 atoms, 64 k-points): 62 s on 16 vCPUs (AMD EPYC).", "Our DFT code, r²SCAN single point with band energies (32 atoms, 100 k-points, bands at 4 k-points): 11 s on 4 vCPUs (AMD EPYC).", "Our DFT code, r²SCAN DFPT Γ-point phonons, permittivity and Born charges with their ground state (32 atoms, 64 k-points, further k-points of its own for the field's response): 94 s on 16 vCPUs (AMD EPYC).", "pydefect, finite-size charge corrections, 17 runs: 3 to 13 s each on 4 vCPUs, summing to 93 s.", "Its runs, timed or not, include those on the perfect crystal, and any on an element, but not those behind its hull of competing phases."]}}